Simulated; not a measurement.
{"formula": "CaAlF5", "space_group": "P2_12_12_1", "property": "refractive index and optical absorption", "method": {"name": "r²SCAN by independent particles, moved to HSE06's gap, without excitons, local fields, phonons or spin–orbit coupling", "program": "dft", "known_error": "In our tests on 54 crystals with direct gaps over 1.2 eV, it missed the refractive index measured below the gap by 3% on average, while Abbe numbers were about a quarter too high, and absorption near the edge was often only half the measured."}, "notes": ["The onsets rest on HSE06's gap, which is too narrow in such halides, and leave out excitons, which lower a real edge and so take back part of that error. In our tests on five, that gap lay from 1.5 eV under the measured edge of absorption to 0.3 above it.", "The remaining notes are on the crystal's structure and ground state.", "The gap of a halide in r²SCAN is typically 25 to 35% too narrow, by our tests."], "structure": {"cell": {"a": 4.683, "b": 5.292, "c": 13.281}, "sites": [["Ca", "4a", 0.2477, 0.1441, 0.1627], ["Al", "4a", 0.1827, 0.8331, 0.9073], ["F", "4a", 0.0009, 0.1097, 0.9394], ["F", "4a", 0.0432, 0.2734, 0.7017], ["F", "4a", 0.0727, -0.0046, 0.3277], ["F", "4a", 0.0956, 0.1417, 0.5209], ["F", "4a", 0.1535, 0.4559, 0.376]], "relaxed_in": "r²SCAN", "starting_structure": "a guess, made by putting other elements into another crystal's structure, and relaxing or resizing it with learned potentials"}, "values": {"refractive_index_at_long_wavelengths": 1.42, "electronic_permittivity": 2.02, "refractive_index_at_589_nm": 1.42, "refractive_index_at_589_nm_by_polarisation": {"along a": 1.43, "along b": 1.42, "along c": 1.43}, "birefringence_at_long_wavelengths": 0.003, "birefringence_at_589_nm": 0.003, "abbe_number": 120, "onset_of_direct_absorption_at_1_per_μm_eV": 10.06, "onset_above_band_gap_eV": 0.21, "onset_of_direct_absorption_at_10_per_μm_eV": 10.9, "direct_absorption_at_589_nm_per_μm": 0, "efficiency_of_an_ideal_solar_cell_0.5_μm_thick_by_direct_absorption_percent": 0.0}, "ground_state": {"method": "r²SCAN", "program": "dft", "energy_above_hull_meV_per_atom": 28, "magnetic_order": "none"}, "notes_on_the_results": {"notes": ["Every transition is moved up by 1.38 eV, which makes the least direct gap 9.85 eV, as in HSE06. That is also its band gap.", "The transition across r²SCAN's least direct gap, at Γ, is weak: its Kane energy 2|p|²/m is 0.79 eV, as a mean over polarisations (2.4 along a, 0.00 along b and 0.00 along c). That is summed over the 2 transitions within about 0.03 eV of the lowest. The first transition at that point whose mean Kane energy is 1 eV or more lies 0.22 eV higher.", "Some polarisation reaches 1 per μm at 9.90 eV, and at 10.12 eV all of them do, a spread of 0.22 eV. By axis, it is first reached at 9.90 eV along a, 10.12 eV along b and 10.07 eV along c.", "Up to 17 eV, the mean ε₂, smoothed by 0.1 eV, has a peak of 2.3 at 13.0 eV.", "The remaining notes are on the crystal's structure and ground state.", "Another structure of this formula, a measured one (COD 1000300) in space group C2/c, lies 23 meV per atom below the crystal."]}, "run_times": {"this_property": ["HSE06 single point with band energies (28 atoms, 18 k-points, bands at 7 k-points): 21 s on 16 vCPUs (Intel Xeon).", "r²SCAN single point with independent-particle optics (28 atoms, 60 k-points, 30-point k-mesh for the optics, 206 bands, k·p interpolation between the k-points): 75 s on 4 vCPUs (AMD EPYC).", "r²SCAN single point with independent-particle optics (28 atoms, 60 k-points, 1 k-point for the optics, 82 empty bands): 29 s on 4 vCPUs (AMD EPYC).", "Together these used 13 vCPU-minutes."]}}